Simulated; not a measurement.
{"formula": "Pt7CuBi2Sb2", "space_group": "I4/mmm", "property": "electric field gradients and quadrupole couplings", "method": {"name": "r²SCAN", "program": "dft", "known_error": "These runs use's own PAW data, which differ from the ground state's."}, "notes": ["Spin–orbit coupling is left out, which can move the gradients at and beside Pt, Bi and Sb. In our tests it moved some heavy elements' by next to nothing, and Bi's in Bi₂Se₃ by over half."], "caution": "Some of these results are doubtful; see the notes after them.", "structure": {"cell": {"a": 3.964, "c": 31.495}, "sites": [["Pt", "2a", 0, 0, 0], ["Pt", "4e", 0, 0, 0.1986], ["Pt", "8g", 0, 0.5, 0.0612], ["Cu", "2b", 0, 0, 0.5], ["Bi", "4e", 0, 0, 0.2871], ["Sb", "4e", 0, 0, 0.1158]], "relaxed_in": "r²SCAN", "starting_structure": "a calculated one from the Alexandria database"}, "values": {"sites": {"Pt1": {"Vzz_1e21_V_per_m2": -9.32, "asymmetry": 0.0}, "Pt2": {"Vzz_1e21_V_per_m2": -21.0, "asymmetry": 0.0}, "Pt3": {"Vzz_1e21_V_per_m2": 5.59, "asymmetry": 0.41}, "Cu": {"Vzz_1e21_V_per_m2": -0.37, "asymmetry": 0.0, "isotope": "63Cu", "quadrupole_coupling_size_MHz": 1.97, "highest_NQR_line_MHz": 0.985}, "Bi": {"Vzz_1e21_V_per_m2": -12.5, "asymmetry": 0.0, "Vzz_axis": "along c (towards a neighbouring Pt)", "isotope": "209Bi", "quadrupole_coupling_size_MHz": 127, "highest_NQR_line_MHz": 21.2}, "Sb": {"Vzz_1e21_V_per_m2": -18.7, "asymmetry": 0.0, "isotope": "121Sb", "quadrupole_coupling_size_MHz": 245, "highest_NQR_line_MHz": 73.5}}}, "ground_state": {"method": "r²SCAN", "program": "dft", "energy_above_hull_meV_per_atom": 33, "magnetic_order": "none"}, "notes_on_the_results": {"notes": ["The gradients are for atoms at rest. Vzz is the tensor's principal value of largest size. A coupling is the size of eQVzz/h, for the isotope's tabulated quadrupole moment Q (Stone, IAEA, INDC(NDS)-0833, 2021, and for Bi arXiv:2503.19488). A site's number counts its element's sites in the structure's order.", "At Bi, a coarser mesh of k-points changes the gradient by 15%.", "By Löwdin's projections in the DFT code, Bi's p orbital along the axis of Vzz holds 1.04 electrons, and the two across it 1.01 each on average. These counts move charge from anions to cations, so they compare only between sites with like neighbours, and to about 0.03 electron. In our tests an imbalance of under 0.2 electron followed the gradient poorly.", "The gradient at Pt1, Pt2 and Pt3 is what is left of large parts that cancel.", "At Pt1, Pt2, Pt3, Cu and Sb, a coarser mesh of k-points may change the gradient by up to a quarter, or by 0.04 × 10²¹ V/m² where it is small.", "We haven't compared a gradient at Pt1, Pt2 and Pt3 with measurement, so the known error doesn't cover it."]}, "run_times": {"this_property": ["r²SCAN single point with electric field gradients (12 atoms, 784 k-points): 2.8 min on 4 vCPUs (Intel Xeon).", "r²SCAN single point with electric field gradients on a coarser k-mesh as a check (12 atoms, 400 k-points): 20 s on 4 vCPUs (Intel Xeon).", "r²SCAN single point (12 atoms, 400 k-points): 66 s on 4 vCPUs (Intel Xeon).", "Together these used 17 vCPU-minutes."]}}